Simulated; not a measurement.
{"formula": "La2InSi", "space_group": "Amm2", "property": "relaxed structure and formation energy", "method": {"name": "r²SCAN", "program": "dft", "known_error": "On alloys and other crystals with few anions or none in our tests, it missed measured formation enthalpies by 0.05 eV per atom and volumes by 1.5% on average. Its competing phases and elements may have used any of our builds. Put on one zero, their energies agreed within 0.13 meV per atom in nine of ten, but about one magnetic run in fifty ended in another state."}, "notes": ["A learned potential took the relaxation's first steps, and DFT finished it. No distortion of lower symmetry was looked for, except any that an order of spins or orbitals brings, so the crystal may be unstable against one.", "The hull is built from a list of measured and predicted phases of these elements, in the same method. Most of those were relaxed by a learned potential and then loosely by DFT, which in a few left the potential's cell as it was.", "The states at the Fermi level are averaged over about 0.1 eV.", "A label such as La1 counts that element's sites, in the structure's order.", "The formation energy is relative to double hcp La, tetragonal In and diamond Si.", "Our list of phases has no other structure of this formula, so none was compared.", "r²SCAN can give a metal moments that are too large, or that the real one lacks, and can choose the wrong order."], "caution": "Some of these results are doubtful; see the notes after them.", "values": {"formation_energy_eV_per_atom": -0.706, "energy_above_hull_meV_per_atom": 28, "cohesive_energy_eV_per_atom": 4.44, "band_gap_eV": 0.0, "states_at_fermi_level_per_eV_per_atom": 0.46, "unenhanced_sommerfeld_coefficient_mJ_per_K2_per_mol_of_atoms": 1.09, "density_g_per_cm3": 5.91, "volume_Å3_per_atom": 29.58, "magnetic_order": "ferromagnetic", "kind_of_order_is_decided_in_this_method": false, "net_moment_μB_per_formula_unit": 1.02, "dimensions_of_bonding": 3, "is_polar": true, "nearest_neighbours_Å": {"In–Si": 2.75, "La–Si": 3.27}, "neighbours": {"La1": "4 Si at 3.27 Å, 3 In (2 at 3.39 and 1 at 3.42 Å) and 6 La (2 at 3.98 and 4 at 4.06 Å)", "La2": "3 Si (1 at 3.27 and 2 at 3.50 Å), 4 In at 3.30 Å and 6 La (2 at 3.98 and 4 at 4.06 Å)", "In": "2 Si at 2.75 Å (103° apart) and 7 La (4 at 3.30, 2 at 3.39 and 1 at 3.42 Å)", "Si": "2 In at 2.75 Å (103° apart) and 7 La (5 at 3.27 and 2 at 3.50 Å)"}, "lowest_mixture_of_other_formulas": [{"formula": "LaIn", "space_group": "I4/mmm", "share_of_atoms": 0.5, "formation_energy_eV_per_atom": -0.66, "structure_is_from": "our own calculations"}, {"formula": "LaSi", "space_group": "Cmcm", "share_of_atoms": 0.5, "formation_energy_eV_per_atom": -0.809, "structure_is_from": "the Materials Project"}], "energy_above_that_mixture_meV_per_atom": 28}, "structure": {"cell": {"a": 4.306, "b": 4.68, "c": 11.741}, "sites": [["La", "2a", 0, 0, 0], ["La", "2b", 0.5, 0, 0.2851], ["In", "2a", 0, 0, 0.7089], ["Si", "2b", 0.5, 0, 0.5633]], "relaxed_in": "r²SCAN", "before_relaxation": {"source": "a calculated one from the Alexandria database", "space_group": "Amm2", "cell": {"a": 4.279, "b": 4.671, "c": 11.742}, "sites": [["La", "2a", 0, 0, 0], ["La", "2b", 0.5, 0, 0.2851], ["In", "2a", 0, 0, 0.7094], ["Si", "2b", 0.5, 0, 0.5602]]}}, "notes_on_the_results": {"notes": ["The magnetic order is undecided, since the lowest states are too close to rank with confidence."]}, "run_times": {"relaxation_and_ground_state": ["The learned potential PET-MAD, first guess at the structure, which DFT may not use (4 atoms): 9 s on 4 vCPUs (Intel Xeon).", "r²SCAN single point, 12 runs: from 13 s (4 atoms, 256 k-points, light settings) to 79 s (8 atoms, 128 k-points, spin-polarised, light settings) on 4 vCPUs (Intel Xeon), summing to 7.4 min.", "r²SCAN single point, 3 runs (spin-polarised): from 11 s (16 atoms, 80 k-points, light settings) to 55 s (8 atoms, 880 k-points) on 16 vCPUs, summing to 99 s.", "r²SCAN relaxation, 3 runs (spin-polarised): from 13 s (4 atoms, 336 k-points, 6 steps) to 88 s (4 atoms, 1,760 k-points, 6 steps) on 16 vCPUs (Intel Xeon), summing to 2.1 min.", "r²SCAN single point with band energies (4 atoms, 1,760 k-points, bands at 304 k-points, spin-polarised): 48 s on 16 vCPUs (Intel Xeon).", "Together these used 1.7 vCPU-hours."]}}